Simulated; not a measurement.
{"formula": "Fe2O3", "space_group": "Pbcn", "property": "shifts of the vibrations at Γ with pressure", "method": {"name": "harmonic modes at Γ, from force constants by displacements in r²SCAN+U, in cells with 2% less and more volume, with the shape and atoms relaxed, in the same magnetic order", "program": "The DFT code, with our own scripts for the modes and their slopes", "known_error": "We haven't tested a magnet's slopes against measurement, but in 14 insulators without moments, half of 62 measured slopes, all under 10 cm⁻¹ per GPa, were met within 0.4."}, "notes": ["A Grüneisen parameter is −d ln ν/d ln V, and a slope is that times the frequency over the bulk modulus, both at zero pressure and 0 K.", "In our tests, two codes' Grüneisen parameters differed by up to 0.15 for lines above 170 cm⁻¹, and mostly by up to 0.4 for those from 90 to 150, and none under 90 was compared. For a line near 90 cm⁻¹ that pressure softens fast, they were −5.9 and −4.4.", "Polar modes are taken at their transverse frequencies.", "The remaining notes are on the crystal's structure and ground state.", "A real form can lie above another if it is made at high pressure or temperature. DFT can also misrank two forms, as r²SCAN puts rutile above anatase, and hcp Co above bcc.", "In our tests on oxides, the gap in r²SCAN with a U missed measured ones by 0.5 eV on average, and was about as often too wide as too narrow.", "r²SCAN+U can choose the wrong magnetic order, or give one to a crystal that really has none."], "values": {"highest_mode_slope_cm-1_per_GPa": 4.0, "highest_mode_gruneisen_parameter": 1.3, "least_gruneisen_parameter_of_modes_from_50_cm-1": -0.2, "modes": [{"frequency_cm-1": 130, "symmetry": "B3u", "allowed_in": "infrared", "gruneisen_parameter": -0.2, "slope_cm-1_per_GPa": -0.1, "kinetic_energy_and_motion": "Fe 75%, O 25%"}, {"frequency_cm-1": 138, "symmetry": "B1u", "allowed_in": "infrared", "gruneisen_parameter": 2.4, "slope_cm-1_per_GPa": 1.6, "kinetic_energy_and_motion": "Fe 90%"}, {"frequency_cm-1": 158, "symmetry": "B1g", "allowed_in": "Raman", "gruneisen_parameter": 1.9, "slope_cm-1_per_GPa": 1.4, "kinetic_energy_and_motion": "Fe 96%"}, {"frequency_cm-1": 165, "symmetry": "Au", "allowed_in": "neither Raman nor infrared", "gruneisen_parameter": 0.3, "slope_cm-1_per_GPa": 0.2, "kinetic_energy_and_motion": "Fe 82%, O 18%"}, {"frequency_cm-1": 169, "symmetry": "B3g", "allowed_in": "Raman", "gruneisen_parameter": 1.1, "slope_cm-1_per_GPa": 0.8, "kinetic_energy_and_motion": "Fe 95%"}, {"frequency_cm-1": 173, "symmetry": "Au", "allowed_in": "neither Raman nor infrared", "gruneisen_parameter": 1.2, "slope_cm-1_per_GPa": 1.0, "kinetic_energy_and_motion": "Fe 96%"}, {"frequency_cm-1": 196, "symmetry": "Ag", "allowed_in": "Raman", "gruneisen_parameter": 0.88, "slope_cm-1_per_GPa": 0.8, "kinetic_energy_and_motion": "Fe 95%"}, {"frequency_cm-1": 205, "symmetry": "B3g", "allowed_in": "Raman", "gruneisen_parameter": 1.31, "slope_cm-1_per_GPa": 1.2, "kinetic_energy_and_motion": "Fe 91%"}, {"frequency_cm-1": 215, "symmetry": "B1g", "allowed_in": "Raman", "gruneisen_parameter": 1.85, "slope_cm-1_per_GPa": 1.9, "kinetic_energy_and_motion": "Fe 84%, O 16%"}, {"frequency_cm-1": 222, "symmetry": "Ag", "allowed_in": "Raman", "gruneisen_parameter": 1.44, "slope_cm-1_per_GPa": 1.5, "kinetic_energy_and_motion": "Fe 86%"}, {"frequency_cm-1": 224, "symmetry": "B2u", "allowed_in": "infrared", "gruneisen_parameter": 1.64, "slope_cm-1_per_GPa": 1.7, "kinetic_energy_and_motion": "Fe 92%"}, {"frequency_cm-1": 229, "symmetry": "B2g", "allowed_in": "Raman", "gruneisen_parameter": 1.06, "slope_cm-1_per_GPa": 1.1, "kinetic_energy_and_motion": "Fe 98%"}, {"frequency_cm-1": 241, "symmetry": "B3u", "allowed_in": "infrared", "gruneisen_parameter": 2.17, "slope_cm-1_per_GPa": 2.4, "kinetic_energy_and_motion": "Fe 88%"}, {"frequency_cm-1": 246, "symmetry": "B3g", "allowed_in": "Raman", "gruneisen_parameter": 1.67, "slope_cm-1_per_GPa": 1.9, "kinetic_energy_and_motion": "Fe 94%"}, {"frequency_cm-1": 250, "symmetry": "B1u", "allowed_in": "infrared", "gruneisen_parameter": 1.11, "slope_cm-1_per_GPa": 1.3, "kinetic_energy_and_motion": "Fe 63%, O 37%"}, {"frequency_cm-1": 263, "symmetry": "B1g", "allowed_in": "Raman", "gruneisen_parameter": 0.75, "slope_cm-1_per_GPa": 0.9, "kinetic_energy_and_motion": "Fe 91%"}, {"frequency_cm-1": 263, "symmetry": "B2g", "allowed_in": "Raman", "gruneisen_parameter": 1.75, "slope_cm-1_per_GPa": 2.1, "kinetic_energy_and_motion": "Fe 90%"}, {"frequency_cm-1": 269, "symmetry": "B2g", "allowed_in": "Raman", "gruneisen_parameter": 2.55, "slope_cm-1_per_GPa": 3.2, "kinetic_energy_and_motion": "O 91%"}, {"frequency_cm-1": 278, "symmetry": "B1u", "allowed_in": "infrared", "gruneisen_parameter": 2.03, "slope_cm-1_per_GPa": 2.6, "kinetic_energy_and_motion": "O 79%, Fe 21%"}, {"frequency_cm-1": 279, "symmetry": "Ag", "allowed_in": "Raman", "gruneisen_parameter": 2.81, "slope_cm-1_per_GPa": 3.6, "kinetic_energy_and_motion": "O 64%, Fe 36%"}, {"frequency_cm-1": 280, "symmetry": "B3u", "allowed_in": "infrared", "gruneisen_parameter": 1.81, "slope_cm-1_per_GPa": 2.4, "kinetic_energy_and_motion": "O 60%, Fe 40%; stretches Fe–O"}, {"frequency_cm-1": 295, "symmetry": "Au", "allowed_in": "neither Raman nor infrared", "gruneisen_parameter": 1.56, "slope_cm-1_per_GPa": 2.1, "kinetic_energy_and_motion": "Fe 93%"}, {"frequency_cm-1": 297, "symmetry": "B3g", "allowed_in": "Raman", "gruneisen_parameter": 0.82, "slope_cm-1_per_GPa": 1.1, "kinetic_energy_and_motion": "O 93%"}, {"frequency_cm-1": 307, "symmetry": "B3u", "allowed_in": "infrared", "gruneisen_parameter": 3.18, "slope_cm-1_per_GPa": 4.5, "kinetic_energy_and_motion": "O 88%; stretches Fe–O"}, {"frequency_cm-1": 309, "symmetry": "B2u", "allowed_in": "infrared", "gruneisen_parameter": 1.71, "slope_cm-1_per_GPa": 2.5, "kinetic_energy_and_motion": "O 70%, Fe 30%; stretches Fe–O"}, {"frequency_cm-1": 311, "symmetry": "Ag", "allowed_in": "Raman", "gruneisen_parameter": 0.8, "slope_cm-1_per_GPa": 1.2, "kinetic_energy_and_motion": "Fe 53%, O 47%"}, {"frequency_cm-1": 338, "symmetry": "Au", "allowed_in": "neither Raman nor infrared", "gruneisen_parameter": 1.64, "slope_cm-1_per_GPa": 2.6, "kinetic_energy_and_motion": "O 85%, Fe 15%; stretches Fe–O"}, {"frequency_cm-1": 357, "symmetry": "B1g", "allowed_in": "Raman", "gruneisen_parameter": 1.2, "slope_cm-1_per_GPa": 2.0, "kinetic_energy_and_motion": "O 80%, Fe 20%"}, {"frequency_cm-1": 361, "symmetry": "B2u", "allowed_in": "infrared", "gruneisen_parameter": 1.99, "slope_cm-1_per_GPa": 3.4, "kinetic_energy_and_motion": "Fe 88%"}, {"frequency_cm-1": 364, "symmetry": "B1u", "allowed_in": "infrared", "gruneisen_parameter": 2.09, "slope_cm-1_per_GPa": 3.5, "kinetic_energy_and_motion": "O 69%, Fe 31%; stretches Fe–O"}, {"frequency_cm-1": 387, "symmetry": "B1g", "allowed_in": "Raman", "gruneisen_parameter": 1.16, "slope_cm-1_per_GPa": 2.1, "kinetic_energy_and_motion": "O 98%"}, {"frequency_cm-1": 392, "symmetry": "B2g", "allowed_in": "Raman", "gruneisen_parameter": 0.92, "slope_cm-1_per_GPa": 1.7, "kinetic_energy_and_motion": "Fe 73%, O 27%"}, {"frequency_cm-1": 402, "symmetry": "Ag", "allowed_in": "Raman", "gruneisen_parameter": 1.55, "slope_cm-1_per_GPa": 2.9, "kinetic_energy_and_motion": "O 75%, Fe 25%; stretches Fe–O"}, {"frequency_cm-1": 408, "symmetry": "B3g", "allowed_in": "Raman", "gruneisen_parameter": 1.31, "slope_cm-1_per_GPa": 2.5, "kinetic_energy_and_motion": "O 94%"}, {"frequency_cm-1": 417, "symmetry": "B3u", "allowed_in": "infrared", "gruneisen_parameter": 1.6, "slope_cm-1_per_GPa": 3.1, "kinetic_energy_and_motion": "O 93%; stretches Fe–O"}, {"frequency_cm-1": 420, "symmetry": "B2g", "allowed_in": "Raman", "gruneisen_parameter": 1.51, "slope_cm-1_per_GPa": 3.0, "kinetic_energy_and_motion": "O 82%, Fe 18%; stretches Fe–O"}, {"frequency_cm-1": 422, "symmetry": "B1g", "allowed_in": "Raman", "gruneisen_parameter": 2.02, "slope_cm-1_per_GPa": 4.0, "kinetic_energy_and_motion": "O 96%; stretches Fe–O"}, {"frequency_cm-1": 425, "symmetry": "B3g", "allowed_in": "Raman", "gruneisen_parameter": 2.28, "slope_cm-1_per_GPa": 4.5, "kinetic_energy_and_motion": "O 97%; stretches Fe–O"}, {"frequency_cm-1": 425, "symmetry": "B1u", "allowed_in": "infrared", "gruneisen_parameter": 1.65, "slope_cm-1_per_GPa": 3.3, "kinetic_energy_and_motion": "O 97%; stretches Fe–O"}, {"frequency_cm-1": 429, "symmetry": "Au", "allowed_in": "neither Raman nor infrared", "gruneisen_parameter": 1.99, "slope_cm-1_per_GPa": 4.0, "kinetic_energy_and_motion": "O 90%; stretches Fe–O"}, {"frequency_cm-1": 445, "symmetry": "B1u", "allowed_in": "infrared", "gruneisen_parameter": 1.89, "slope_cm-1_per_GPa": 3.9, "kinetic_energy_and_motion": "O 90%; stretches Fe–O"}, {"frequency_cm-1": 460, "symmetry": "B2u", "allowed_in": "infrared", "gruneisen_parameter": 1.62, "slope_cm-1_per_GPa": 3.5, "kinetic_energy_and_motion": "O 87%; stretches Fe–O"}, {"frequency_cm-1": 471, "symmetry": "Au", "allowed_in": "neither Raman nor infrared", "gruneisen_parameter": 1.97, "slope_cm-1_per_GPa": 4.3, "kinetic_energy_and_motion": "O 98%; stretches Fe–O"}, {"frequency_cm-1": 484, "symmetry": "B2u", "allowed_in": "infrared", "gruneisen_parameter": 1.36, "slope_cm-1_per_GPa": 3.1, "kinetic_energy_and_motion": "O 94%"}, {"frequency_cm-1": 492, "symmetry": "Ag", "allowed_in": "Raman", "gruneisen_parameter": 1.78, "slope_cm-1_per_GPa": 4.1, "kinetic_energy_and_motion": "O 97%; stretches Fe–O"}, {"frequency_cm-1": 522, "symmetry": "B3u", "allowed_in": "infrared", "gruneisen_parameter": 1.44, "slope_cm-1_per_GPa": 3.5, "kinetic_energy_and_motion": "O 96%; stretches Fe–O"}, {"frequency_cm-1": 531, "symmetry": "B2g", "allowed_in": "Raman", "gruneisen_parameter": 1.51, "slope_cm-1_per_GPa": 3.7, "kinetic_energy_and_motion": "O 97%; stretches Fe–O"}, {"frequency_cm-1": 539, "symmetry": "Ag", "allowed_in": "Raman", "gruneisen_parameter": 1.61, "slope_cm-1_per_GPa": 4.0, "kinetic_energy_and_motion": "O 98%; stretches Fe–O"}, {"frequency_cm-1": 550, "symmetry": "B3u", "allowed_in": "infrared", "gruneisen_parameter": 1.45, "slope_cm-1_per_GPa": 3.7, "kinetic_energy_and_motion": "O 95%; stretches Fe–O"}, {"frequency_cm-1": 550, "symmetry": "B3g", "allowed_in": "Raman", "gruneisen_parameter": 1.46, "slope_cm-1_per_GPa": 3.7, "kinetic_energy_and_motion": "O 97%; stretches Fe–O"}, {"frequency_cm-1": 573, "symmetry": "B1g", "allowed_in": "Raman", "gruneisen_parameter": 1.4, "slope_cm-1_per_GPa": 3.7, "kinetic_energy_and_motion": "O 98%; stretches Fe–O"}, {"frequency_cm-1": 590, "symmetry": "B1u", "allowed_in": "infrared", "gruneisen_parameter": 1.24, "slope_cm-1_per_GPa": 3.4, "kinetic_energy_and_motion": "O 89%; stretches Fe–O"}, {"frequency_cm-1": 590, "symmetry": "B2u", "allowed_in": "infrared", "gruneisen_parameter": 1.3, "slope_cm-1_per_GPa": 3.6, "kinetic_energy_and_motion": "O 98%; stretches Fe–O"}, {"frequency_cm-1": 617, "symmetry": "Au", "allowed_in": "neither Raman nor infrared", "gruneisen_parameter": 1.12, "slope_cm-1_per_GPa": 3.2, "kinetic_energy_and_motion": "O 99%; stretches Fe–O"}, {"frequency_cm-1": 621, "symmetry": "B2g", "allowed_in": "Raman", "gruneisen_parameter": 1.27, "slope_cm-1_per_GPa": 3.7, "kinetic_energy_and_motion": "O 92%; stretches Fe–O"}, {"frequency_cm-1": 661, "symmetry": "B3g", "allowed_in": "Raman", "gruneisen_parameter": 1.31, "slope_cm-1_per_GPa": 4.0, "kinetic_energy_and_motion": "O 98%; stretches Fe–O"}, {"frequency_cm-1": 663, "symmetry": "B1g", "allowed_in": "Raman", "gruneisen_parameter": 1.3, "slope_cm-1_per_GPa": 4.0, "kinetic_energy_and_motion": "O 98%; stretches Fe–O"}], "bulk_modulus_GPa": 215, "percent_change_of_axes_for_1_percent_of_volume": {"a": 0.34, "b": 0.31, "c": 0.35}}, "measured": ["Measured on Fe2O3 (corundum type, R-3c): bulk modulus 225 GPa (Birch-Murnaghan fit, K' fixed at 4).", "Measured on Fe2O3 (haematite, R-3c): bulk modulus 222 GPa (298 K, isothermal, K' fixed at 4.53, X-ray diffraction).", "Measured on Fe2O3 (hematite, R-3c): bulk modulus 228 GPa (diamond-anvil XRD)."], "structure": {"cell": {"a": 7.423, "b": 5.07, "c": 5.241}, "sites": [["Fe", "8d", 0.113, 0.248, 0.0273], ["O", "4c", 0, 0.9527, 0.25], ["O", "8d", 0.1538, 0.3929, 0.4001]], "relaxed_in": "r²SCAN+U (U = 2.5 eV on Fe)", "starting_structure": "a calculated one from the Materials Project"}, "ground_state": {"method": "r²SCAN+U", "program": "dft", "energy_above_hull_meV_per_atom": 58, "magnetic_order": "antiferromagnetic"}, "notes_on_the_results": {"notes": ["A separate calculation of its harmonic spectrum, by frozen waves, found no imaginary mode at its own wavevectors.", "The remaining notes are on the crystal's structure and ground state.", "The crystal lies 58 meV per atom above another structure of this formula, a measured one (COD 2101167) in space group R-3c."]}, "run_times": {"this_property": ["r²SCAN+U relaxation in a fixed cell, 6 runs (20 atoms, 200 k-points, spin-polarised): from 21 s (2 steps) to 39 s (4 steps) on 16 vCPUs (AMD EPYC), summing to 3.0 min.", "r²SCAN+U finite-difference Γ-point phonons with their ground state, 3 runs (20 atoms, 90 k-points, spin-polarised): 5.4 to 6.4 min each on 16 vCPUs (AMD EPYC), summing to 18 min.", "Together these used 5.5 vCPU-hours."]}}